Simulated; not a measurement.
{"formula": "LaCrAsO", "space_group": "P4/nmm", "property": "Raman spectrum", "method": {"name": "harmonic modes at Γ, from force constants by displacements in r²SCAN", "program": "The DFT code, with our own scripts for the modes and their symmetries", "known_error": "In our tests on 8 metals, half of 23 measured Raman lines were met within 2.1%, but three were 13 to 15% off."}, "notes": ["Only a few kinds of bond are examined in naming a mode's motion, so it may also stretch others.", "The lines' areas aren't calculated.", "Scattering by magnons is left out.", "The k-points can move a metal's low modes far: in our tests a denser mesh raised one by half in one metal, and made a large imaginary one real in another.", "The remaining notes are on the crystal's structure and ground state.", "r²SCAN can give a metal moments that are too large, or that the real one lacks, and can choose the wrong order."], "caution": "Some of these results are doubtful; see the notes after them.", "structure": {"origin_choice": 2, "cell": {"a": 4.076, "c": 9.102}, "sites": [["La", "2c", 0.25, 0.25, 0.3657], ["Cr", "2a", 0.75, 0.25, 0], ["As", "2c", 0.25, 0.25, 0.8349], ["O", "2b", 0.75, 0.25, 0.5]], "relaxed_in": "r²SCAN", "starting_structure": "a measured one from the Crystallography Open Database"}, "values": {"lines_allowed_by_symmetry": 8, "strongest_line_cm-1": null, "strongest_line_percent_of_area": null, "strongest_line_efficiency_1e-9_per_cm_per_sr": null, "total_efficiency_1e-9_per_cm_per_sr": null, "lines": [{"frequency_cm-1": 108, "symmetry": "Eg", "kinetic_energy_and_motion": "As 62%, Cr 24%"}, {"frequency_cm-1": 124, "symmetry": "Eg", "kinetic_energy_and_motion": "La 86%"}, {"frequency_cm-1": 160, "symmetry": "A1g", "kinetic_energy_and_motion": "As 81%, La 19%"}, {"frequency_cm-1": 201, "symmetry": "A1g", "kinetic_energy_and_motion": "La 81%, As 19%"}, {"frequency_cm-1": 213, "symmetry": "B1g", "kinetic_energy_and_motion": "Cr 100%; stretches Cr–As"}, {"frequency_cm-1": 250, "symmetry": "Eg", "kinetic_energy_and_motion": "Cr 70%, As 29%; stretches Cr–As"}, {"frequency_cm-1": 302, "symmetry": "B1g", "kinetic_energy_and_motion": "O 100%; stretches La–O"}, {"frequency_cm-1": 431, "symmetry": "Eg", "kinetic_energy_and_motion": "O 100%; stretches La–O"}], "optical_modes_by_where_symmetry_allows_them": {"Raman": "2A1g + 2B1g + 4Eg", "infrared": "3A2u + 3Eu"}}, "ground_state": {"method": "r²SCAN", "program": "dft", "energy_above_hull_meV_per_atom": 0, "magnetic_order": "antiferromagnetic"}, "notes_on_the_results": {"notes": ["In r²SCAN the crystal has no gap, so any laser would be in resonance.", "A separate calculation of its harmonic spectrum, by frozen waves, found no imaginary mode at its own wavevectors."]}, "run_times": {"this_property": ["r²SCAN finite-difference Γ-point phonons with their ground state (16 atoms, 288 k-points, spin-polarised): 16 min on 16 vCPUs (AMD EPYC)."]}}